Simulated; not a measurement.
{"stack_from_the_bottom_up": "Mo(110) | about 7.5 N atoms per nm² | Cu(111)", "subject": "The electrical resistance and the adhesion of a join that holds foreign atoms, such as an etch, a precursor or the air leaves, as at the floor of a via in a chip's wiring.", "series": ["Mo(110) | about 7.5 N atoms per nm² | another conductor (what changes is that conductor, and with it the match of the lattices)", "Cu(111) | about 7.5 N atoms per nm² | another conductor (what changes is that conductor, and with it the match of the lattices)", "About 7.5 foreign atoms per nm² between Mo(110) and Cu(111) (what changes is their element)"], "method": {"structure": "Plane-wave PAW r²SCAN in our DFT code, at 0 K, with a smooth cutoff centred on 510 eV and no spin–orbit coupling. The slab has 130 atoms and 77 Å², with vacuum beyond it and a dipole correction. Its crystals share one plane lattice, at which each bulk was relaxed along the normal. Each lead's outer planes keep that bulk's spacing, and the upper ones move as one block. The rest was relaxed with 12 k-points in the plane and 0.2 eV of Gaussian smearing, without spin.", "search": "The learned potentials PET-MAD-XS and PET-MAD proposed forms, in 1,035 relaxations and short anneals. Those varied each crystal's translation and twin, the foreign atoms' places, and the number of each lead's atoms at its face (by whole formula units), which come from or go to its bulk. 2 of 4 independent searches ended within 0.01 J/m² of PET-MAD's lowest. r²SCAN relaxed 13 forms, and the lowest that kept both leads' crystals whole is given. The faces, their orientation and the repeat were chosen, and the foreign atoms were kept at the join and from forming a gas's molecules, so their loss wasn't tried.", "resistance": "Landauer transmission at zero bias between two semi-infinite perfect crystals, from plane-wave PAW DFT in our DFT code, in r²SCAN, PBEsol and LAK (the meta-GGA of Lebeda, Aschebrock and Kümmel), all on one structure. The junction's potential comes from a slab of 255 atoms, with about 15 Å or more of each crystal, k-points that span 38 Å or more, a Gaussian smearing of 0.1 eV and no search for lower electronic states. Each crystal's potential comes from a bulk run of its own. The plane waves fade out smoothly around 510 eV in r²SCAN, 480 eV in PBEsol and 570 eV in LAK. The conductance per area, G, is averaged over the electrons' energies at 300 K, with the atoms at rest, and is summed over 58 inequivalent k-points in r²SCAN, on a fixed mesh of 14×8. With G₁ and G₂ the perfect crystals' ballistic conductances, the specific resistance is 1/G − (1/G₁ + 1/G₂)/2, a formula that takes the arriving electrons' directions to be randomised. 1 fΩ m² is 10⁻¹⁵ Ω m².", "adhesion": "The work of separation is the least that was found for a cut at the join, with the foreign atoms free to take any place on either face, so a fast crack may need more. The leads' atoms only relax after each such move, though that can rebuild a face. None comes from or goes to the bulk on parting, so the faces keep any vacancies of the join. The potentials relaxed 937 partings, and r²SCAN their best 3. Those came from two independent searches, whose works differed by 0.04 J/m² (1.8%). They tried other places for the foreign atoms only in cuts that ran among them or within about a plane of the nearest, though then from any depth, and only relaxed the other cuts. Each half keeps the stack's plane lattice, and was shaken and relaxed by r²SCAN, with no other search for reconstructions. The energies are single points with 22 k-points and 0.15 eV of smearing, extrapolated to none, each with a search for lower electronic states, which tries other magnetic orders in r²SCAN only. PBEsol and RPBE use r²SCAN's structures, scaled evenly to their own mean volume of the two leads."}, "checks_and_errors": {"resistance": "This method missed its lab check. On sharp joins of 27 pairs of elemental metals, the main method differed from the resistances measured in cold, mostly sputtered multilayers by a factor of 1.8 on average, with 16 too high, and several off by over threefold. A magnet counted by a quarter of the sum of its two spins' resistances. Without the 4 pairs that mix most in those samples the mean factor was 1.6. Where two pairs' measurements differ by over 75%, it ordered them rightly 83% of the time. Through a layer of h-BN it was many orders of magnitude under the one measurement, whose transferred sheet may not have been in clean contact. We found no usable measurement for a conducting liner, a residue or a compound's join. As a second code, SIESTA with TBtrans repeated 88 of our smaller junctions in PBEsol, on the same structures and by the same formula. Of those, 53 had a liner or residue, and 81 were drawn at random. It gave no result on 2 more. It hadn't finished 2 more. Our DFT code's whole resistance differed from SIESTA's by a median 1.9%, and by at most 17%.", "adhesion": "Works of adhesion missed our lab check, on 12 similar pairs, nearly all with Cu. Clean cells at 0 K differed from the measurements, most of which were made hot, by 99% of their size on average (10 too high).", "our_tests_of_these_stacks": "In 12 stacks, longer leads with refined k-points moved the resistance by under 4%, but by 9% through graphene. In eight, denser k-points moved the work by under 1%. The structure is far less sure. Nearly tied forms have differed twofold in resistance. In ten such joins a repeat of 1.6 to 2 times the area, with nearly the same amount, changed the resistance by a median 11% and by up to 33%. It changed the work by a median 11% and by up to 43%, except that the weakest join's doubled. Those changes include any misses of the searches. In 12 drawn at random, a search of twice the effort from another seed ended over 0.01 J/m² lower twice and higher twice, by up to 0.09 J/m² (about 4% of a typical work). ", "limits": "A join with foreign atoms is in the lowest form that was found with the conductors' faces free to rearrange, and not as a process would leave it. Leads of one conductor are aligned or twinned, so their clean join has no ordinary grain boundary and little or no resistance, whereas two conductors' has its own. The repeat is too small for wide islands. Semilocal functionals can make an oxide or a halide conduct too well."}, "layers_in_r²SCAN": {"lower Mo": {"crystal": "bcc", "surface_cells": 11, "principal_strains_in_the_plane_percent": [1.7, -1.5], "strain_along_the_normal_percent": 0.0}, "N": {"atoms": {"N": 6}, "atoms_per_nm2": 7.8, "range_of_their_heights_A": 1.99}, "upper Cu": {"crystal": "fcc", "surface_cells": 14, "principal_strains_in_the_plane_percent": [1.5, -1.7], "strain_along_the_normal_percent": 0.0, "least_angle_between_its_closest_rows_and_those_of_the_crystal_below_deg": 4}, "atoms_added_to_the_lower_and_the_upper_lead's_perfect_face": [-1, 0]}, "resistance": {"by_method": {"r²SCAN": {"specific_resistance_fOhm_m2": 1.07, "conductance_per_fOhm_m2": 0.5116, "perfect_crystal's_ballistic_conductance_per_fOhm_m2": {"lower Mo": 1.15, "upper Cu": 1.12}, "percent_of_channels_reflected": {"lower Mo": 55.6, "upper Cu": 54.1}, "percent_that_must_reflect_for_want_of_a_channel_at_the_same_wavevector_of_this_cell": {"lower Mo": 8.0, "upper Cu": 5.0}, "change_in_the_resistance_on_every_other_k_point_percent": -1.3}, "PBEsol": {"specific_resistance_fOhm_m2": 1.04, "conductance_per_fOhm_m2": 0.5231, "perfect_crystal's_ballistic_conductance_per_fOhm_m2": {"lower Mo": 1.2, "upper Cu": 1.11}, "percent_of_channels_reflected": {"lower Mo": 56.3, "upper Cu": 53.0}, "percent_that_must_reflect_for_want_of_a_channel_at_the_same_wavevector_of_this_cell": {"lower Mo": 10.0, "upper Cu": 3.0}, "change_in_the_resistance_on_every_other_k_point_percent": -0.9}, "LAK": {"specific_resistance_fOhm_m2": 1.11, "conductance_per_fOhm_m2": 0.4958, "perfect_crystal's_ballistic_conductance_per_fOhm_m2": {"lower Mo": 1.1, "upper Cu": 1.12}, "percent_of_channels_reflected": {"lower Mo": 55.0, "upper Cu": 55.6}, "percent_that_must_reflect_for_want_of_a_channel_at_the_same_wavevector_of_this_cell": {"lower Mo": 5.0, "upper Cu": 7.0}, "change_in_the_resistance_on_every_other_k_point_percent": -1.7}}, "range_across_methods_as_percent_of_their_mean": 6.5, "what_it_adds_to_a_via_of_10_by_10_nm_in_r²SCAN_ohm": 10.7}, "adhesion": {"the weakest cut": {"work_of_separation_J_m2": {"r²SCAN": 2.03, "PBEsol": 2.33, "RPBE": 1.33}, "N_atoms_on_each_half": {"lower": 6, "upper": 0}, "outer_layers_of_each_relaxed_half_ending_at_its_face": {"lower": "11 Mo / 10 Mo + 2 N / 4 N", "upper": "14 Cu / 14 Cu / 14 Cu"}, "work_functions_of_the_parted_faces_in_r²SCAN_eV": {"lower half": 4.85, "upper half": 4.85}}}, "other_low_forms": [{"r²SCAN_energy_over_the_given_form_J_m2": 0.011, "r²SCAN_specific_resistance_fOhm_m2": 1.08}, {"r²SCAN_energy_over_the_given_form_J_m2": 0.019, "r²SCAN_specific_resistance_fOhm_m2": 1.1}], "with_copper_for_comparison": {"Cu(111) | about 7.5 N atoms per nm² | Cu(111)": {"specific_resistance_fOhm_m2": {"r²SCAN": 1.45, "PBEsol": 1.42, "LAK": 1.49}, "work_of_separation_J_m2": {"r²SCAN": 2.31, "PBEsol": 2.48, "RPBE": 1.54}, "notes": ["On parting, 9 Cu of the leads moved by over 1 Å (up to 2.1), and the work includes whatever that rebuilding gains."]}}, "bonds_and_charges_in_r²SCAN": {"N": {"its_atoms": {"N": {"atoms": 6, "mean_bader_charge_e": -1.45}}, "their_neighbours": {"N-N": {"shortest_A": 2.74}, "N-Cu": {"shortest_A": 1.98, "within_2.44_A": {"for_each_atom": 0.7, "mean_A": 2.08}}, "N-Mo": {"shortest_A": 1.95, "within_2.59_A": {"for_each_atom": 4.7, "mean_A": 2.07}}}, "the_leads'_atoms_within_its_range_of_heights": {"Mo": {"atoms": 10, "mean_bader_charge_e": 0.69}}, "the_leads'_atoms_that_it_touches_beyond_that_range": {"Mo": {"atoms": 8, "mean_bader_charge_e": 0.27}, "Cu": {"atoms": 4, "mean_bader_charge_e": 0.12}}}, "the leads' deeper relaxed planes": {"lower Mo": {"Mo": {"atoms": 14, "mean_bader_charge_e": 0.02}}, "upper Cu": {"Cu": {"atoms": 28, "mean_bader_charge_e": 0.0}}}, "net_bader_charge_e_per_nm2": {"N": -11.3}}, "notes": ["From the bottom up, the repeat's layers of atoms around the N are 11 Mo / 11 Mo / 2 N / 10 Mo + 3 N / 1 N / 14 Cu / 14 Cu, with 2.2, 1.4, 0.9, 1.1, 1.3 and 2.1 Å between their mean heights. The plane there that the fewest bonds between the leads' atoms cross has 67% as many as in the lower crystal, counting a bond as fading from 2.77 to 3.09 Å."], "structure": {"about": "The relaxed slab. Its first 22 atoms and its next 28 are perfect crystal, which the lower and the upper lead continue.", "cell_A": [[6.7783, 0.0, 0.0], [-0.1807, 11.4158, 0.0], [0.0, 0.0, 33.0]], "atoms_A": [["Mo", 1.15, 5.189, 8.729], ["Mo", 3.632, 4.151, 8.729], ["Mo", 6.113, 3.113, 8.729], ["Mo", 1.816, 2.076, 8.729], ["Mo", 4.297, 1.038, 8.729], ["Mo", 0.0, 0.0, 8.729], ["Mo", 2.301, 10.378, 8.729], ["Mo", 4.782, 9.34, 8.729], ["Mo", 0.485, 8.302, 8.729], ["Mo", 2.966, 7.265, 8.729], ["Mo", 5.447, 6.227, 8.729], ["Mo", 1.483, 3.632, 6.5], ["Mo", 3.964, 2.594, 6.5], ["Mo", 6.446, 1.557, 6.5], ["Mo", 2.149, 0.519, 6.5], ["Mo", 4.449, 10.897, 6.5], ["Mo", 0.152, 9.859, 6.5], ["Mo", 2.633, 8.821, 6.5], ["Mo", 5.115, 7.783, 6.5], ["Mo", 0.818, 6.746, 6.5], ["Mo", 3.299, 5.708, 6.5], ["Mo", 5.78, 4.67, 6.5], ["Cu", 6.435, 5.595, 24.09], ["Cu", 4.001, 6.411, 24.09], ["Cu", 1.567, 7.226, 24.09], ["Cu", 5.912, 8.042, 24.09], ["Cu", 3.478, 8.857, 24.09], ["Cu", 1.044, 9.672, 24.09], ["Cu", 5.389, 10.488, 24.09], ["Cu", 2.955, 11.303, 24.09], ["Cu", 0.702, 0.703, 24.09], ["Cu", 5.047, 1.518, 24.09], ["Cu", 2.613, 2.334, 24.09], ["Cu", 0.179, 3.149, 24.09], ["Cu", 4.524, 3.964, 24.09], ["Cu", 2.09, 4.78, 24.09], ["Cu", 1.087, 5.83, 26.155], ["Cu", 5.432, 6.645, 26.155], ["Cu", 2.998, 7.46, 26.155], ["Cu", 0.564, 8.276, 26.155], ["Cu", 4.909, 9.091, 26.155], ["Cu", 2.475, 9.907, 26.155], ["Cu", 0.041, 10.722, 26.155], ["Cu", 4.567, 0.122, 26.155], ["Cu", 2.133, 0.937, 26.155], ["Cu", 6.478, 1.753, 26.155], ["Cu", 4.044, 2.568, 26.155], ["Cu", 1.61, 3.383, 26.155], ["Cu", 5.955, 4.199, 26.155], ["Cu", 3.521, 5.014, 26.155], ["Mo", 0.175, 10.256, 15.682], ["Mo", 2.186, 8.614, 15.82], ["Mo", 5.004, 7.867, 15.36], ["Mo", 0.801, 6.352, 15.534], ["Mo", 3.343, 5.918, 15.481], ["Mo", 5.713, 4.285, 15.353], ["Mo", 1.857, 3.523, 15.473], ["Mo", 2.555, 1.103, 15.747], ["Mo", 6.415, 1.613, 15.239], ["Mo", 4.422, 10.714, 15.644], ["Mo", 0.437, 8.264, 13.328], ["Mo", 2.942, 7.248, 13.248], ["Mo", 5.446, 6.201, 13.203], ["Mo", 1.168, 5.192, 13.19], ["Mo", 3.657, 4.136, 13.219], ["Mo", 6.177, 3.112, 13.108], ["Mo", 1.845, 2.047, 13.161], ["Mo", 4.302, 1.095, 13.278], ["Mo", 6.488, 11.364, 13.045], ["Mo", 2.283, 10.4, 13.334], ["Mo", 4.853, 9.393, 13.033], ["Mo", 0.822, 6.749, 10.974], ["Mo", 3.299, 5.717, 10.977], ["Mo", 5.779, 4.681, 10.952], ["Mo", 1.504, 3.631, 10.947], ["Mo", 3.966, 2.594, 10.953], ["Mo", 6.434, 1.548, 10.923], ["Mo", 2.139, 0.504, 10.968], ["Mo", 4.398, 10.908, 10.929], ["Mo", 0.194, 9.844, 10.931], ["Mo", 2.625, 8.821, 11.007], ["Mo", 5.124, 7.776, 10.966], ["Cu", 2.103, 4.909, 17.878], ["Cu", 6.37, 5.737, 17.928], ["Cu", 4.101, 6.59, 17.847], ["Cu", 1.707, 7.3, 18.016], ["Cu", 6.081, 8.172, 17.893], ["Cu", 3.677, 8.98, 17.879], ["Cu", 1.206, 9.764, 18.022], ["Cu", 5.534, 10.581, 17.975], ["Cu", 3.025, 11.335, 17.965], ["Cu", 0.735, 0.756, 17.752], ["Cu", 4.966, 1.582, 17.668], ["Cu", 2.544, 2.432, 17.971], ["Cu", 0.072, 3.13, 17.751], ["Cu", 4.427, 4.064, 17.808], ["Cu", 3.547, 5.123, 19.905], ["Cu", 1.11, 5.923, 20.001], ["Cu", 5.489, 6.767, 19.97], ["Cu", 3.091, 7.575, 20.008], ["Cu", 0.646, 8.374, 20.02], ["Cu", 5.003, 9.205, 20.008], ["Cu", 2.585, 9.991, 20.038], ["Cu", 0.13, 10.829, 20.01], ["Cu", 4.636, 0.234, 19.964], ["Cu", 2.166, 1.022, 19.969], ["Cu", 6.508, 1.839, 19.856], ["Cu", 4.081, 2.657, 19.91], ["Cu", 1.603, 3.495, 19.964], ["Cu", 5.969, 4.284, 19.923], ["Cu", 4.997, 5.349, 22.004], ["Cu", 2.574, 6.16, 22.026], ["Cu", 0.138, 6.984, 22.054], ["Cu", 4.496, 7.801, 22.048], ["Cu", 2.06, 8.611, 22.065], ["Cu", 6.409, 9.436, 22.057], ["Cu", 3.982, 10.258, 22.058], ["Cu", 1.542, 11.067, 22.053], ["Cu", 6.057, 0.477, 22.022], ["Cu", 3.617, 1.286, 22.019], ["Cu", 1.169, 2.094, 22.012], ["Cu", 5.523, 2.904, 21.999], ["Cu", 3.091, 3.721, 22.003], ["Cu", 0.641, 4.533, 22.038], ["N", 0.521, 4.646, 16.562], ["N", 1.192, 0.329, 14.576], ["N", 0.192, 8.27, 15.411], ["N", 3.577, 9.183, 14.583], ["N", 3.786, 3.937, 15.293], ["N", 4.5, 1.297, 15.429]]}, "run_times": ["r²SCAN relaxation of a bulk crystal, in our DFT code, 2 runs (1 atoms): 4 to 5 s each on 8 vCPUs (AMD EPYC).", "r²SCAN relaxation of the bulk crystals on their common plane lattice, in our DFT code (1 atoms): 59 s on 16 vCPUs (AMD EPYC).", "search for the stack's forms with the learned potentials PET-MAD-XS and PET-MAD, 4 runs (130 to 131 atoms): 1,597 to 2,516 s each on 16 vCPUs (AMD EPYC, Intel Xeon).", "r²SCAN relaxation of the stack, in our DFT code, 13 runs (129 to 131 atoms): 787 to 6,651 s each on 16 vCPUs (AMD EPYC, AMD EPYC 9755, Intel Xeon, Intel Xeon 6975P-C, Intel Xeon Platinum 8488C).", "r²SCAN single point of a strained bulk crystal, in our DFT code, 2 runs (1 atoms): 56 to 79 s each on 16 vCPUs (AMD EPYC 9755, Intel Xeon 6975P-C).", "r²SCAN single point, in our DFT code, 3 runs (130 atoms): 1,280 to 3,972 s each on 32 vCPUs (AMD EPYC, Intel Xeon).", "search for the weakest cut with the learned potentials PET-MAD-XS and PET-MAD, 2 runs (130 atoms): 459 to 522 s each on 16 vCPUs (AMD EPYC).", "r²SCAN relaxation of one of the parted halves, in our DFT code, 6 runs (60 to 70 atoms): 103 to 441 s each on 16 vCPUs (Intel Xeon).", "r²SCAN single point, in our DFT code, 2 runs (60 to 70 atoms): 2,122 to 2,423 s each on 16 vCPUs (Intel Xeon).", "PBEsol relaxation of a bulk crystal, in our DFT code, 2 runs (1 atoms): 5 to 6 s each on 8 vCPUs (AMD EPYC).", "PBEsol single point, in our DFT code, 2 runs (60 to 70 atoms): 408 to 448 s each on 16 vCPUs (Intel Xeon).", "RPBE relaxation of a bulk crystal, in our DFT code, 2 runs (1 atoms): 5 to 6 s each on 8 vCPUs (AMD EPYC).", "RPBE single point, in our DFT code, 2 runs (60 to 70 atoms): 658 to 1,483 s each on 16 vCPUs (Intel Xeon).", "PBEsol single point, in our DFT code (130 atoms): 812 s on 32 vCPUs (Intel Xeon).", "RPBE single point, in our DFT code (130 atoms): 728 s on 32 vCPUs (AMD EPYC).", "r²SCAN transmission in our DFT code, 3 runs (255 atoms): 2,446 to 4,270 s each on 32 vCPUs (AMD EPYC, AMD EPYC 9755, Intel Xeon).", "PBEsol transmission in our DFT code (255 atoms): 3,110 s on 32 vCPUs (Intel Xeon).", "LAK transmission in our DFT code (255 atoms): 4,095 s on 32 vCPUs (AMD EPYC)."]}